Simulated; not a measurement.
{"formula": "Ti8Co2PdSb4", "space_group": "I-42m", "property": "magnetic ground state among collinear orders", "method": {"name": "r²SCAN", "program": "dft", "known_error": "On metals with no moment on V to Ni or in an f shell in our tests, it told rightly whether a magnet has a net moment or is an antiferromagnet in 4 of 7, gave moments to 7 of 18 that have no magnetic order, and made weak magnets' moments several times too large. Its competing phases and elements may have used any of our builds. Put on one zero, their energies agreed within 0.13 meV per atom in nine of ten, but about one magnetic run in fifty ended in another state."}, "notes": ["The moments are spins alone, and a site's is that within a sphere whose radius is about 0.4 of its atom's shortest bond.", "The values with spin–orbit coupling rest on a further run, with no atom moved and the spins started along c. All the others leave it out.", "r²SCAN puts the magnetic metals Cr, Fe and Co too low in energy beside many of their compounds, so one that has been made can seem unstable, most of all where that element is among its competing phases."], "caution": "Some of these results are doubtful; see the notes after them.", "structure": {"cell": {"a": 10.351, "c": 4.93}, "sites": [["Ti", "16j", 0.0774, 0.301, 0.2453], ["Co", "4c", 0, 0.5, 0], ["Pd", "2a", 0, 0, 0], ["Sb", "8i", 0.1519, 0.1519, 0.7202]], "relaxed_in": "r²SCAN", "starting_structure": "a calculated one, made by putting other elements into a structure from the Materials Project or the Crystallography Open Database and relaxing it with the learned potential PET-OMat"}, "values": {"magnetic_order": "antiferromagnetic", "kind_of_order_is_decided_in_this_method": true, "net_moment_μB_per_formula_unit": 0.0, "site_moments_μB": {"Ti": [0.34, -0.34], "Co": [0.05, -0.05]}, "with_spin_orbit": {"sizes_of_spin_moments_μB": {"Ti": 0.34}}, "without_it_on_the_same_k_points": {"sizes_of_spin_moments_μB": {"Ti": 0.34}}, "list_of_orders": [{"order": "the ground state's order (spins opposed in none of the Ti–Ti pairs at 2.91 Å, none at 2.98 Å, all at 3.03 Å, none at 4.41 Å and all at 4.45 Å)", "energy_meV_per_magnetic_atom": -5.5}, {"order": "spins opposed in none of the Ti–Ti pairs at 2.91 Å, none at 2.98 Å, all at 4.41 Å and all at 4.45 Å (0.3 μB on only half of the Ti)", "energy_meV_per_magnetic_atom": -2.6}, {"order": "no moments", "energy_meV_per_magnetic_atom": 0}]}, "ground_state": {"method": "r²SCAN", "program": "dft", "energy_above_hull_meV_per_atom": 55}, "notes_on_the_results": {"notes": ["By their coarse meshes of k-points, the list's energies can be several meV off.", "Spins are parallel out to 2.98 Å, and opposed in all of the Ti–Ti pairs at 3.04 Å and in all at 3.13 Å. DFT often gives a metal weak moments that the real one lacks, so this one's may not be real.", "This is the lowest state found from seven collinear starts. The list's distances and energies, per Ti, are from rougher runs with fewer k-points, on the structure relaxed from parallel spins. With the two compared states relaxed and with the full k-points, this state lies 6.0 meV per Ti below the state without moments."]}}